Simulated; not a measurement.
{"series": "A metal's adatom takes a ligand from the terrace and desorbs (the metal and its face: W on W(110); the element that it takes: F; the atoms of that element that it already has: 2; the atoms of that element on the cell's terrace: 4)", "what_changes": "its other ligands, which are O atoms", "about": "These values are gathered from the members' own records, and the series may have further members that aren't given here. A pair of members is compared in the methods that have both. The methods disagree on it if two put it in opposite orders, each by more than any stated margin, and it's otherwise too close to tell if one is within that margin. Signs are counted likewise. A percentage is null where the mean size is within the margin. Agreement between methods doesn't show that they're right.", "quantities": [{"quantity": "the barrier to the ligand's uptake, from the lowest earlier minimum, in eV", "methods_and_checks": ["Plane-wave PAW DFT on slabs in the DFT code, with no zero-point terms. A learned potential proposed the structures, r²SCAN+rVV10 converged them, and any other method is a single point on those. This sort of step hasn't been checked against measurements. In a related check of 14 measured bonds of H, O, Cl and I atoms to metals, r²SCAN+rVV10 overbound by a mean 12% (28% in the four with a halogen), where RPBE erred by 5%. RPBE has no dispersion term, so can put a state that dispersion binds, as it does a large adsorbed molecule, far too high. The methods' agreement is therefore also counted without it. Each member's path starts from just one arrangement. So a difference of several tenths of an eV, or as much as a barrier itself, may only reflect the side from which the ligand comes, or a missed path."], "members": [{"member": "0", "note": "Its own record lists a doubt. It counts from a form of the surface 0.11 eV below the prepared one.", "r²SCAN+rVV10": 0.75, "rev-vdW-DF2": 0.76, "RPBE": 0.6}, {"member": "1", "note": "Its own record lists a doubt. It counts from a form of the surface 0.16 eV below the prepared one. Its path ends 0.77 eV above the lowest adsorbed product found.", "r²SCAN+rVV10": 0.8, "rev-vdW-DF2": 0.71, "RPBE": 0.55}], "agreement": {"margin": 0.03, "all methods but RPBE": {"on_each_member's_sign": {"agree": 2, "disagree": 0}, "on_each_pair's_order": {"agree": 0, "disagree": 1}}, "all methods": {"on_each_member's_sign": {"agree": 2, "disagree": 0}, "on_each_pair's_order": {"agree": 0, "disagree": 1}}, "rev-vdW-DF2 against r²SCAN+rVV10": {"on_each_member's_sign": {"agree": 2, "disagree": 0}, "on_each_pair's_order": {"agree": 0, "disagree": 1}, "mean_difference": -0.04, "mean_absolute_difference_as_percent_of_the_mean_size": 6.5, "mean_absolute_difference_in_changes_between_members_as_percent_of_their_mean_size": 200.0}, "RPBE against r²SCAN+rVV10": {"on_each_member's_sign": {"agree": 2, "disagree": 0}, "on_each_pair's_order": {"agree": 0, "disagree": 1}, "mean_difference": -0.2, "mean_absolute_difference_as_percent_of_the_mean_size": 25.8, "mean_absolute_difference_in_changes_between_members_as_percent_of_their_mean_size": 200.0}}}, {"quantity": "the reaction energy of the ligand's uptake, to the lowest adsorbed product found, in eV", "methods_and_checks": ["Plane-wave PAW DFT on slabs in the DFT code, with no zero-point terms. A learned potential proposed the structures, r²SCAN+rVV10 converged them, and any other method is a single point on those. This sort of step hasn't been checked against measurements. In a related check of 14 measured bonds of H, O, Cl and I atoms to metals, r²SCAN+rVV10 overbound by a mean 12% (28% in the four with a halogen), where RPBE erred by 5%. RPBE has no dispersion term, so can put a state that dispersion binds, as it does a large adsorbed molecule, far too high. The methods' agreement is therefore also counted without it."], "members": [{"member": "0", "note": "Its own record lists a doubt. It counts from a form of the surface 0.11 eV below the prepared one.", "r²SCAN+rVV10": 0.09, "rev-vdW-DF2": 0.13, "RPBE": -0.08}, {"member": "1", "note": "Its own record lists a doubt. It counts from a form of the surface 0.16 eV below the prepared one.", "r²SCAN+rVV10": -0.03, "rev-vdW-DF2": -0.01, "RPBE": -0.04}], "agreement": {"margin": 0.03, "all methods but RPBE": {"on_each_member's_sign": {"agree": 1, "disagree": 0, "too_close_to_tell": 1}, "on_each_pair's_order": {"agree": 1, "disagree": 0}}, "all methods": {"on_each_member's_sign": {"agree": 0, "disagree": 1, "too_close_to_tell": 1}, "on_each_pair's_order": {"agree": 0, "disagree": 1}}, "rev-vdW-DF2 against r²SCAN+rVV10": {"on_each_member's_sign": {"agree": 1, "disagree": 0, "too_close_to_tell": 1}, "on_each_pair's_order": {"agree": 1, "disagree": 0}, "mean_difference": 0.03, "mean_absolute_difference_as_percent_of_the_mean_size": 50.0, "mean_absolute_difference_in_changes_between_members_as_percent_of_their_mean_size": 16.7}, "RPBE against r²SCAN+rVV10": {"on_each_member's_sign": {"agree": 0, "disagree": 1, "too_close_to_tell": 1}, "on_each_pair's_order": {"agree": 0, "disagree": 1}, "mean_difference": -0.09, "mean_absolute_difference_as_percent_of_the_mean_size": 150.0, "mean_absolute_difference_in_changes_between_members_as_percent_of_their_mean_size": 133.3}}}, {"quantity": "the desorption energy of the lowest adsorbed product found, in eV", "methods_and_checks": ["Plane-wave PAW DFT on slabs in the DFT code, with no zero-point terms. A learned potential proposed the structures, r²SCAN+rVV10 converged them, and any other method is a single point on those. This sort of step hasn't been checked against measurements. In a related check of 14 measured bonds of H, O, Cl and I atoms to metals, r²SCAN+rVV10 overbound by a mean 12% (28% in the four with a halogen), where RPBE erred by 5%. RPBE has no dispersion term, so can put a state that dispersion binds, as it does a large adsorbed molecule, far too high. The methods' agreement is therefore also counted without it."], "members": [{"member": "0", "note": "Its own record lists a doubt.", "r²SCAN+rVV10": 5.75, "rev-vdW-DF2": 5.48, "RPBE": 4.17}, {"member": "1", "note": "Its own record lists a doubt.", "r²SCAN+rVV10": 5.21, "rev-vdW-DF2": 4.67, "RPBE": 3.31}], "agreement": {"margin": 0.03, "all methods but RPBE": {"on_each_member's_sign": {"agree": 2, "disagree": 0}, "on_each_pair's_order": {"agree": 1, "disagree": 0}}, "all methods": {"on_each_member's_sign": {"agree": 2, "disagree": 0}, "on_each_pair's_order": {"agree": 1, "disagree": 0}}, "rev-vdW-DF2 against r²SCAN+rVV10": {"on_each_member's_sign": {"agree": 2, "disagree": 0}, "on_each_pair's_order": {"agree": 1, "disagree": 0}, "mean_difference": -0.405, "mean_absolute_difference_as_percent_of_the_mean_size": 7.4, "mean_absolute_difference_in_changes_between_members_as_percent_of_their_mean_size": 50.0}, "RPBE against r²SCAN+rVV10": {"on_each_member's_sign": {"agree": 2, "disagree": 0}, "on_each_pair's_order": {"agree": 1, "disagree": 0}, "mean_difference": -1.74, "mean_absolute_difference_as_percent_of_the_mean_size": 31.8, "mean_absolute_difference_in_changes_between_members_as_percent_of_their_mean_size": 59.3}}}, {"quantity": "the reaction energy, to the product in the gas, in eV", "methods_and_checks": ["Plane-wave PAW DFT on slabs in the DFT code, with no zero-point terms. A learned potential proposed the structures, r²SCAN+rVV10 converged them, and any other method is a single point on those. This sort of step hasn't been checked against measurements. In a related check of 14 measured bonds of H, O, Cl and I atoms to metals, r²SCAN+rVV10 overbound by a mean 12% (28% in the four with a halogen), where RPBE erred by 5%. RPBE has no dispersion term, so can put a state that dispersion binds, as it does a large adsorbed molecule, far too high. The methods' agreement is therefore also counted without it."], "members": [{"member": "0", "note": "Its own record lists a doubt. It counts from a form of the surface 0.11 eV below the prepared one.", "r²SCAN+rVV10": 5.84, "rev-vdW-DF2": 5.61, "RPBE": 4.09}, {"member": "1", "note": "Its own record lists a doubt. It counts from a form of the surface 0.16 eV below the prepared one.", "r²SCAN+rVV10": 5.18, "rev-vdW-DF2": 4.65, "RPBE": 3.27}], "agreement": {"margin": 0.03, "all methods but RPBE": {"on_each_member's_sign": {"agree": 2, "disagree": 0}, "on_each_pair's_order": {"agree": 1, "disagree": 0}}, "all methods": {"on_each_member's_sign": {"agree": 2, "disagree": 0}, "on_each_pair's_order": {"agree": 1, "disagree": 0}}, "rev-vdW-DF2 against r²SCAN+rVV10": {"on_each_member's_sign": {"agree": 2, "disagree": 0}, "on_each_pair's_order": {"agree": 1, "disagree": 0}, "mean_difference": -0.38, "mean_absolute_difference_as_percent_of_the_mean_size": 6.9, "mean_absolute_difference_in_changes_between_members_as_percent_of_their_mean_size": 45.5}, "RPBE against r²SCAN+rVV10": {"on_each_member's_sign": {"agree": 2, "disagree": 0}, "on_each_pair's_order": {"agree": 1, "disagree": 0}, "mean_difference": -1.83, "mean_absolute_difference_as_percent_of_the_mean_size": 33.2, "mean_absolute_difference_in_changes_between_members_as_percent_of_their_mean_size": 24.2}}}]}